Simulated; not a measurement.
{"formula": "CsHSO4", "space_group": "P2_1/c", "property": "electric field gradients and quadrupole couplings", "method": {"name": "r²SCAN", "program": "dft", "known_error": "In our tests on 74 crystals, 83 quadrupole couplings of various elements lay typically 10% from the measured ones, and within 25% four times in five, though small ones can be far off."}, "notes": ["The gradients are for atoms at rest. Vzz is the tensor's principal value of largest size. A coupling is the size of eQVzz/h, for the isotope's tabulated quadrupole moment Q (Stone, IAEA, INDC(NDS)-0833, 2021). A site's number counts its element's sites in the structure's order.", "Our tests had no ²H. Where water or a CH₃, NH₃ or NH₄ group turns, a measured coupling is an average, and can be far smaller.", "The remaining notes are on the crystal's structure and ground state.", "The gap in r²SCAN is typically 20 to 30% too narrow, by our tests."], "caution": "Some of these results are doubtful; see the notes after them.", "structure": {"cell": {"a": 8.195, "b": 5.792, "c": 11.084, "beta": 119.07}, "sites": [["Cs", "4e", 0.2143, 0.2417, 0.3464], ["H", "4e", 0.5335, 0.0096, 0.7832], ["S", "4e", 0.2555, 0.7336, 0.1019], ["O", "4e", 0.1083, 0.7376, 0.96], ["O", "4e", 0.1965, 0.7463, 0.206], ["O", "4e", 0.3717, 0.5388, 0.6167], ["O", "4e", 0.3869, 0.5397, 0.1292]], "relaxed_in": "r²SCAN", "starting_structure": "a measured one from the Crystallography Open Database"}, "values": {"sites": {"Cs": {"Vzz_1e21_V_per_m2": 2.67, "asymmetry": 0.82, "isotope": "133Cs", "quadrupole_coupling_size_MHz": 0.221, "highest_NQR_line_MHz": 0.044}, "H": {"Vzz_1e21_V_per_m2": 2.33, "asymmetry": 0.17, "isotope": "2H", "quadrupole_coupling_size_MHz": 0.161, "highest_NQR_line_MHz": 0.127}, "S": {"Vzz_1e21_V_per_m2": 5.75, "asymmetry": 0.45, "isotope": "33S", "quadrupole_coupling_size_MHz": 9.65, "highest_NQR_line_MHz": 4.99}, "O1": {"Vzz_1e21_V_per_m2": 12.7, "asymmetry": 0.12, "Vzz_axis": "towards a neighbouring S", "isotope": "17O", "quadrupole_coupling_size_MHz": 7.89, "highest_NQR_line_MHz": 2.36}, "O2": {"Vzz_1e21_V_per_m2": 12.7, "asymmetry": 0.12, "Vzz_axis": "towards a neighbouring S", "isotope": "17O", "quadrupole_coupling_size_MHz": 7.84, "highest_NQR_line_MHz": 2.35}, "O3": {"Vzz_1e21_V_per_m2": 14.3, "asymmetry": 0.87, "Vzz_axis": "at 48° to the line to its nearest atom, an H", "isotope": "17O", "quadrupole_coupling_size_MHz": 8.85, "highest_NQR_line_MHz": 2.39}, "O4": {"Vzz_1e21_V_per_m2": 13.3, "asymmetry": 0.12, "Vzz_axis": "towards a neighbouring S", "isotope": "17O", "quadrupole_coupling_size_MHz": 8.23, "highest_NQR_line_MHz": 2.46}}}, "ground_state": {"method": "r²SCAN", "program": "dft", "energy_above_hull_meV_per_atom": 0, "magnetic_order": "none"}, "notes_on_the_results": {"notes": ["By Löwdin's projections, O1's p orbital along the axis of Vzz holds 1.44 electrons, and the two across it 1.76 each on average; O3's p orbital along the axis of Vzz holds 1.40 electrons, and the two across it 1.78 each on average; O4's p orbital along the axis of Vzz holds 1.44 electrons, and the two across it 1.77 each on average. These counts move charge from anions to cations, so they compare only between sites with like neighbours, and to about 0.03 electron. In our tests such counts followed large changes of a gradient, but not always those of about 10%.", "Where the asymmetry is near 1, Vzz's sign and axis say little."]}, "run_times": {"this_property": ["r²SCAN single point with electric field gradients (28 atoms, 96 k-points): 11 s on 16 vCPUs (AMD EPYC).", "r²SCAN single point (28 atoms, 96 k-points): 16 s on 16 vCPUs (AMD EPYC).", "Together these used 7.2 vCPU-minutes."]}}